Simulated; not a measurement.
{"formula": "Ag8SnSe6", "space_group": "Pmn2_1", "property": "relaxed structure and ground state", "method": {"name": "LAK", "program": "VASP 6.6.1", "in_general": "The crystal is relaxed with density functional theory in VASP, a plane-wave PAW code, using LAK, a meta-GGA functional, with spin. DFT starts from a learned potential's guess (PET-MAD or PET-OMat) where that lies near the starting structure, and from the starting structure too where the guess goes far. A few collinear magnetic orders are tried wherever a moment survives, and the relaxation keeps the starting symmetry unless such an order lowers it. All this is at 0 K, for perfectly ordered crystals, without zero-point energy, spin–orbit coupling, a Hubbard U or long-range dispersion forces. VASP gives the energies, forces and stresses, and our own optimiser moves the atoms and the cell, with the stress corrected for the finite cutoff."}, "values": {"volume_Å3_per_atom": 25.39, "density_g_per_cm3": 6.35, "formation_energy_eV_per_atom": -0.273, "band_gap_eV": 0.55, "least_direct_gap_eV": 0.55, "magnetic_order": "none"}, "structure": {"cell": {"a": 8.272, "b": 8.101, "c": 11.366}, "sites": [["Ag", "2a", 0, 0.1197, 0], ["Ag", "2a", 0, 0.2112, 0.4381], ["Ag", "4b", 0.2061, 0.6529, 0.1111], ["Ag", "4b", 0.2083, 0.6119, 0.8279], ["Ag", "4b", 0.198, 0.029, 0.2287], ["Sn", "2a", 0, 0.7465, 0.4815], ["Se", "2a", 0, 0.2971, 0.2126], ["Se", "2a", 0, 0.4993, 0.6217], ["Se", "2a", 0, 0.7844, 0.9645], ["Se", "2a", 0, 1, 0.6146], ["Se", "4b", 0.2451, 0.2559, 0.8554]], "relaxed_in": "LAK", "starting_structure": "a measured one from the Crystallography Open Database", "before_relaxation": {"space_group": "Pmn2_1", "cell": {"a": 7.917, "b": 7.822, "c": 11.045}, "sites": [["Ag", "2a", 0, 0.1106, 0], ["Ag", "2a", 0, 0.2229, 0.4368], ["Ag", "4b", 0.1839, 0.6562, 0.1106], ["Ag", "4b", 0.2044, 0.6023, 0.8099], ["Ag", "4b", 0.2058, 0.0287, 0.2284], ["Sn", "2a", 0, 0.7501, 0.4726], ["Se", "2a", 0, 0.303, 0.1999], ["Se", "2a", 0, 0.497, 0.6628], ["Se", "2a", 0, 0.784, 0.9569], ["Se", "2a", 0, 0.992, 0.6109], ["Se", "4b", 0.2387, 0.2485, 0.8506]]}}, "measured": ["The calculation began from the structure of COD 1509989 (Gulay et al., Journal of Alloys and Compounds, 2002, doi:10.1016/S0925-8388(01)01970-3)."], "notes_on_the_results": {"notes": ["Relaxed Ag₈SnSe₆: space group Pmn2_1, 30 atoms in the primitive cell, 25.39 Å³ per atom, 6.35 g/cm³", "Neighbours: Ag1 has 4 Se (1 at 2.75, 1 at 2.81 and 2 at 2.83 Å) and 2 Ag at 3.16 Å [AgSe₄, with angles of 91, 107 and 129°]. Ag2 has 3 Se (1 at 2.64, 1 at 2.66 and 1 at 3.13 Å, the nearest two 155° apart) and 6 Ag (2 at 3.07, 2 at 3.24 and 2 at 3.32 Å). Ag3 has 4 Se (3 at 2.61 to 2.90 and 1 at 3.54 Å) and 5 Ag at 3.24 to 3.41 Å [1 more Se at 3.72 Å]. Ag4 has 4 Se at 2.71 to 3.05 Å and 5 Ag at 3.07 to 3.45 Å. Ag5 has 3 Se (1 at 2.73, 1 at 2.76 and 1 at 2.82 Å) and 5 Ag at 3.16 to 3.33 Å. Sn has 4 Se (3 at 2.55 and 1 at 2.56 Å) [SnSe₄ tetrahedron, angles 105 to 112°]. Se1 has 8 Ag (6 at 2.66 to 2.84 and 2 at 3.54 Å). Se2 has 1 Sn at 2.56 Å and 5 Ag (2 at 2.73, 2 at 3.05 and 1 at 3.13 Å). Se3 has 5 Ag (2 at 2.61, 2 at 2.71 and 1 at 2.75 Å). Se4 has 1 Sn at 2.55 Å and 3 Ag (1 at 2.64 and 2 at 2.82 Å). Se5 has 1 Sn at 2.55 Å and 4 Ag at 2.76 to 2.92 Å. The shortest Ag–Sn distance is 3.80 Å.", "DFT ends in this structure both from the starting structure and from a learned potential's guess.", "Formation energy: −0.273 eV per atom, from fcc Ag (space group Fm-3m), grey Sn (space group Fd-3m) and trigonal Se (space group P3_121).", "Magnetism: no moments survive from a start with parallel spins.", "Band gap (LAK): 0.55 eV, direct, at Γ."]}, "run_times": {"this_calculation": ["The learned potential PET-MAD, first guess at the structure, which DFT may not use (30 atoms): 13 s on 4 vCPUs (AMD EPYC).", "VASP, LAK single point, 5 runs (30 atoms): from 10 min (8 k-points, spin-polarised, light settings) to 19 min (32 k-points) on 16 vCPUs, summing to 71 min.", "The learned potential PET-OMat, finite-difference Hessian to precondition DFT's relaxation, 3 runs (30 atoms): 9 to 13 s each on 4 vCPUs, summing to 34 s.", "VASP, LAK relaxation, unconverged (30 atoms, 3×3×3 k-mesh, 26 steps): 3.4 h on 16 vCPUs (Intel Xeon).", "VASP, LAK relaxation, 2 runs (30 atoms): 2.0 h (8 k-points, 22 steps) and 3.0 h (18 k-points, 23 steps) on 16 vCPUs.", "VASP, LAK single point with band energies (30 atoms, 36 k-points, bands at 70 k-points): 85 min on 16 vCPUs (AMD EPYC).", "Together these used 174 vCPU-hours."]}}